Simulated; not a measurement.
{"formula": "HfZr2Rh2PdAl3", "space_group": "Amm2", "property": "orbital make-up of the electronic states", "method": {"name": "r²SCAN, with Löwdin's projections of the states", "program": "our DFT code", "known_error": "In our tests on 61 crystals, our DFT code and VASP agreed within 0.05 eV on a centre and 1 point on a share nine times in ten, but another choice of orbitals often changes a share by 10 to 60% of itself, and typically moves a centre by 0.1 eV, or by 0.3 for an early metal's d and 0.7 for a metal's p."}, "notes": ["Our DFT code projects the states on free atoms' orbitals, made orthogonal by Löwdin's method, and our own script averages over energy, so counts and shares are approximate.", "A shell's centre is the mean energy of the middle 80% of its filled states, over all its element's atoms, and its marks are the means around their 10% and 90% points. Its count includes its share of the bonds, so a formally empty shell has one too.", "Energies are from the Fermi level, and states are counted down to −12 eV, or −17 for Hf 5d, Zr 4d and Al 3p. A shell may have gaps between its marks, so its centre is a mean and needn't be a level. Weight in a distant band can pull a mark far out, and the centre too.", "Densities of states are of both spins, and are converged to about 5%, except beside narrow peaks and in dips. Those at the Fermi level are averaged over about 0.1 eV, so beside a steep edge they take in its tail.", "The rest of the states lies in shells that aren't named, such as most elements' outer s, or in no orbital, as between the atoms. Most metals' empty p shells aren't projected on, so their neighbours' counts and shares take in part of that weight.", "These states are calculated without spin–orbit coupling, which would split Hf 5d."], "values": {"filled_shells": {"Hf 5d": {"electrons_per_atom": 2.9, "centre_eV": -2.62, "lower_mark_eV": -5.4, "upper_mark_eV": -0.5}, "Zr 4d": {"electrons_per_atom": 2.9, "centre_eV": -2.45, "lower_mark_eV": -5.1, "upper_mark_eV": -0.4}, "Rh 4d": {"electrons_per_atom": 8.3, "centre_eV": -3.1, "lower_mark_eV": -4.3, "upper_mark_eV": -1.5}, "Pd 4d": {"electrons_per_atom": 9.3, "centre_eV": -4.25, "lower_mark_eV": -5.6, "upper_mark_eV": -2.7}, "Al 3p": {"electrons_per_atom": 2.3, "centre_eV": -2.91, "lower_mark_eV": -6.0, "upper_mark_eV": -0.4}}, "states_at_the_fermi_level_per_eV_per_atom": 0.47, "mean_states_per_eV_per_atom_in_ranges_from_the_fermi_level": {"−1.5 to 0 eV": 0.6, "−0.3 to 0 eV": 0.44, "0 to 0.3 eV": 0.43, "0 to 1.5 eV": 0.55}, "shares_at_the_fermi_level_percent": {"Zr 4d": 28, "Al 3p": 28, "Rh 4d": 18, "Hf 5d": 12, "Pd 4d": 4, "the rest": 10}, "states_at_the_fermi_level_per_eV_per_atom_of_its_element": {"Hf 5d": 0.51, "Zr 4d": 0.6, "Rh 4d": 0.38, "Pd 4d": 0.15, "Al 3p": 0.39}}, "structure": {"cell": {"a": 3.444, "b": 12.448, "c": 7.22}, "sites": [["Hf", "2a", 0, 0, 0], ["Zr", "4d", 0, 0.2042, 0.3879], ["Rh", "4e", 0.5, 0.1654, 0.0915], ["Pd", "2a", 0, 0, 0.5932], ["Al", "2b", 0.5, 0, 0.3314], ["Al", "4e", 0.5, 0.1297, 0.7232]], "relaxed_in": "r²SCAN", "starting_structure": "a calculated one from the Open Quantum Materials Database"}, "ground_state": {"method": "r²SCAN", "program": "our DFT code", "energy_above_hull_meV_per_atom": 4, "magnetic_order": "none"}, "notes_on_the_results": {"notes": ["Within 1.5 eV of the Fermi level the density of states, per eV and atom and averaged over about 0.1 eV, is highest (1.01) at +1.45 eV. Within 1.5 eV of the Fermi level it is lowest (0.23) at +0.40 eV."]}, "run_times": {"this_property": ["Our DFT code, r²SCAN single point with density of states (9 atoms, 360 k-points, 2,299-point k-mesh for the density of states): 40 s on 16 vCPUs (AMD EPYC)."]}}